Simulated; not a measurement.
{"formula": "Tl2U3TaO12", "space_group": "P-1", "property": "magnetic ground state among collinear orders", "method": {"name": "r²SCAN+U (U = 1 eV on uranium)", "program": "dft", "known_error": "On oxides and halides of Ce and uranium we have tested it on only two measured magnets, which are too few to give its error."}, "notes": ["The moments are spins alone, and a site's is that within a sphere whose radius is about 0.4 of its atom's shortest bond.", "A label such as U1 counts that element's sites, in the structure's order.", "The values with spin–orbit coupling rest on a further run, with no atom moved and the spins started along c. All the others leave it out. A small change in an actinide's spin doesn't show that the coupling matters little.", "The moments on uranium are the spins alone, without the orbital moment, which opposes the spin and is usually as large or larger. The real moments on uranium, and their order, may be quite different, or they may vanish.", "In our tests on UO₂, CeO₂ and CeF₃, the gap in r²SCAN+U was about 1 to 3 eV too narrow (against the measured gaps in Chen and Kaltsoyannis, J. Phys. Chem. C 126, 11426, 2022; Lukens et al., Chemical Science, 2023; and Itoh et al., Journal of Luminescence, 2009).", "With spin–orbit coupling a gap in r²SCAN+U is usually too narrow, so it needn't be nearer the real one than the gap without."], "caution": "Some of these results are doubtful; see the notes after them.", "values": {"magnetic_order": "ferromagnetic", "kind_of_order_is_decided_in_this_method": false, "net_moment_μB_per_formula_unit": 1.0, "magnetisation_T": 0.035, "site_moments_μB": {"U1": 0.89}, "with_spin_orbit": {"sizes_of_spin_moments_μB": {"U": {"from": 0.01, "to": 0.82}}, "net_spin_moment_μB_per_formula_unit": 0.93}, "without_it_on_the_same_k_points": {"sizes_of_spin_moments_μB": {"U": {"from": 0.01, "to": 0.89}}, "net_spin_moment_μB_per_formula_unit": 1.0}, "list_of_orders": [{"order": "spins opposed in all of the U1–U1 pairs at 7.70 Å and all at 7.72 Å", "energy_meV_per_magnetic_atom": -0.3}, {"order": "spins opposed in half of the U1–U1 pairs at 7.70 Å and all at 7.72 Å", "energy_meV_per_magnetic_atom": -0.2}, {"order": "spins opposed in all of the U1–U1 pairs at 7.70 Å and none at 7.72 Å", "energy_meV_per_magnetic_atom": -0.2}, {"order": "spins opposed in half of the U1–U1 pairs at 7.70 Å and none at 7.72 Å", "energy_meV_per_magnetic_atom": -0.1}, {"order": "parallel spins", "energy_meV_per_magnetic_atom": 0}]}, "structure": {"cell": {"a": 7.698, "b": 7.701, "c": 7.716, "alpha": 62.29, "beta": 61.79, "gamma": 61.74}, "sites": [["Tl", "2i", 0.0306, 0.3169, 0.3019], ["U", "1a", 0, 0, 0], ["U", "1e", 0.5, 0.5, 0], ["U", "1f", 0.5, 0, 0.5], ["Ta", "1d", 0.5, 0, 0], ["O", "2i", 0.1825, 0.6786, 0.0589], ["O", "2i", 0.1945, 0.0614, 0.668], ["O", "2i", 0.1997, 0.0597, 0.0641], ["O", "2i", 0.4287, 0.3201, 0.3055], ["O", "2i", 0.4352, 0.2971, 0.9503], ["O", "2i", 0.4398, 0.9499, 0.2964]], "relaxed_in": "r²SCAN+U (U = 1 eV on uranium)", "starting_structure": "a calculated one from the Alexandria database"}, "ground_state": {"method": "r²SCAN+U", "program": "dft", "energy_above_hull_meV_per_atom": 52}, "notes_on_the_results": {"notes": ["By their coarse meshes of k-points, the list's energies can be several meV off.", "The crystal's relaxation moved far from the starting structure.", "The crystal's relaxation began in space group R-3m with 18 atoms in the primitive cell, and didn't keep that symmetry.", "The magnetic order is undecided, since the lowest states are too close to rank with confidence. One of them has opposed spins and no net moment, and the values are for another. The spins lie 7.7 Å or more apart and hardly couple, so they would be paramagnetic at all but the lowest temperatures.", "No state is clearly lower than this one, of those found from nine collinear starts. The list's distances and energies, per magnetic atom, are from rougher runs with fewer k-points, on the structure relaxed from parallel spins. With the full k-points, and relaxed only where that promised a gain, the best other state lies 0.3 meV per magnetic atom lower. That is so slight that parallel spins are shown by convention. The list leaves out further states, from +0.1 up. The atoms that count as magnetic here are 1/3 of the U.", "The electrons with a U may settle in several states, and this is the lowest that a search found in this cell. The orbitals with a U have less symmetry than the starting structure, and the atoms were free to follow. An order of f orbitals can distort a crystal far more here than it really does."]}}